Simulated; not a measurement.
{"formula": "CaFeGaO4", "space_group": "Cmcm", "property": "lattice thermal conductivity", "of": {"temperature_K": 300}, "method": {"name": "the phonons' Boltzmann equation with three-phonon, four-phonon and isotope scattering but none by spins, and wave-like tunnelling between branches, on forces from r²SCAN+U", "program": "The DFT code, phono3py 4.13 and FourPhonon 1.3, with our own scripts for the force constants", "known_error": "In our test of r²SCAN near 300 K on 44 crystals that are bonded in three dimensions, it lay typically 13% above single crystals' measured values and 50% above polycrystals', and one in ten was off by a factor of 2. None of those was a metal or a magnet, or held hydrogen."}, "notes": ["The conductivity is a mean over directions, for the perfect lattice as it is at 0 K, whether or not that survives to this temperature.", "The force constants were fitted to the forces in 50 randomly displaced supercells, with Born charges found by perturbation theory with PBEsol+U, on the crystal as relaxed in that, with a U of 3.5 eV on Fe.", "The strongest bonds set the cubic forces' share, which says little of a loosely held atom.", "The carriers' medians are weighted by the heat that each mode carries, and that of the free path needn't be the product of the other two. These medians follow whichever modes still carry the heat, so more scattering can raise them.", "The carriers' speed along a direction is only its part that way, and the figures that name no direction are of the mean.", "Branches are counted from the lowest at each wavevector.", "The phonons' mesh has 630 wavevectors, and a listed mode's share of the heat is that of all its equivalent wavevectors together. The modes nearest Γ also stand for the longer waves that the mesh misses, so their shares, and those of the lowest frequencies, depend on the mesh.", "Tunnelling between branches is in the conductivity, and is left out of the shares of the heat and of the medians.", "The crystal is taken as perfectly ordered, and any mixing of its elements on one kind of site, as in a solid solution, would usually lower the conductivity, and greatly if their masses differ widely.", "An element's sites are numbered in the order in which the structure lists them.", "The heat capacity and the diffusivity too are the vibrations' alone.", "Wavevectors q are in the reciprocal axes of the conventional cell. After ≡ comes the shortest equivalent one.", "The remaining notes are on the crystal's structure and ground state.", "In our tests on oxides, the gap in r²SCAN with a U missed measured ones by 0.5 eV on average, and was about as often too wide as too narrow.", "r²SCAN+U can choose the wrong magnetic order, or give one to a crystal that really has none."], "structure": {"cell": {"a": 6.106, "b": 9.284, "c": 6.403}, "sites": [["Ca", "4a", 0, 0, 0], ["Fe", "4c", 0, 0.353, 0.25], ["Ga", "4c", 0, 0.646, 0.25], ["O", "8f", 0, 0.2523, 0.5046], ["O", "8g", 0.2206, 0.5023, 0.25]], "relaxed_in": "r²SCAN+U (U = 2.5 eV on Fe)", "starting_structure": "a calculated one from the Alexandria database"}, "values": {"conductivity_W_per_m_K": 17, "conductivity_by_axis_W_per_m_K": {"a": 14, "b": 10, "c": 28}, "isotopically_pure_conductivity_W_per_m_K": 17, "conductivity_in_100_nm_grains_W_per_m_K": 12, "conductivity_by_axis_within_one_100_nm_grain_W_per_m_K": {"a": 9.1, "b": 7.0, "c": 20}, "frequency_below_which_heat_is_carried_in_100_nm_grains_cm-1": {"50%": 109, "90%": 248}, "percent_of_heat_by_the_lowest_three_branches_in_100_nm_grains": 48, "lattice_thermal_diffusivity_mm2_per_s": 7.0, "isochoric_heat_capacity_MJ_per_m3_K": 2.46, "heat_carriers": {"median_free_path_nm": 37, "median_speed_km_per_s": 3.5, "median_lifetime_ps": 9.6, "percent_of_heat_capacity_that_carries_half_the_heat": 3.1}, "heat_carriers_along_the_best_direction": {"median_speed_km_per_s": 3.3, "median_lifetime_ps": 8.8, "percent_of_heat_capacity_that_carries_half_the_heat": 2.1}, "heat_carriers_along_the_worst_direction": {"median_speed_km_per_s": 2.3, "median_lifetime_ps": 11, "percent_of_heat_capacity_that_carries_half_the_heat": 1.2}, "frequency_below_which_heat_is_carried_cm-1": {"50%": 89, "90%": 221}, "percent_of_heat_by_frequency_cm-1": {"0 to 50": 15, "50 to 100": 43, "100 to 150": 19, "150 to 200": 10, "200 to 250": 6, "250 to 300": 3, "over 300": 4}, "percent_of_heat_by_branch": {"1": 22, "2": 21, "3": 16, "4": 9, "5": 2, "6": 3, "7 to 42": 27}, "modes_that_carry_the_most_heat": [{"branch": 3, "at": "q = (0, 0, 1/7)", "equivalent_wavevectors": 2, "frequency_cm-1": 59, "speed_km_per_s": 7.7, "lifetime_ps": 38, "percent_of_heat": 2.1}, {"branch": 1, "at": "q = (1/9, 1/5, 1/7)", "equivalent_wavevectors": 8, "frequency_cm-1": 43, "speed_km_per_s": 4.1, "lifetime_ps": 35, "percent_of_heat": 1.5}, {"branch": 3, "at": "q = (1/9, 0, 1/7)", "equivalent_wavevectors": 4, "frequency_cm-1": 65, "speed_km_per_s": 7.0, "lifetime_ps": 20, "percent_of_heat": 1.4}, {"branch": 2, "at": "q = (1/9, 0, 1/7)", "equivalent_wavevectors": 4, "frequency_cm-1": 39, "speed_km_per_s": 4.4, "lifetime_ps": 44, "percent_of_heat": 1.2}, {"branch": 3, "at": "q = (1/9, 0, 0)", "equivalent_wavevectors": 2, "frequency_cm-1": 41, "speed_km_per_s": 6.6, "lifetime_ps": 42, "percent_of_heat": 1.2}, {"branch": 3, "at": "q = (1/9, 1/5, 1/7)", "equivalent_wavevectors": 8, "frequency_cm-1": 72, "speed_km_per_s": 6.1, "lifetime_ps": 12, "percent_of_heat": 1.1}, {"branch": 3, "at": "q = (1/9, 1/5, 0)", "equivalent_wavevectors": 4, "frequency_cm-1": 59, "speed_km_per_s": 6.4, "lifetime_ps": 18, "percent_of_heat": 1.0}, {"branch": 2, "at": "q = (1/9, 1/5, 1/7)", "equivalent_wavevectors": 8, "frequency_cm-1": 46, "speed_km_per_s": 4.0, "lifetime_ps": 24, "percent_of_heat": 1.0}], "heat_capacity_weighted_anharmonic_linewidth_percent_of_frequency": 1.3, "cubic_forces_at_classical_thermal_displacements_percent_of_harmonic": 18, "four_phonon_percent_of_heat_carrying_phonons_scattering": 5, "tunnelling_percent_of_conductivity": 2}, "ground_state": {"method": "r²SCAN+U", "program": "dft", "energy_above_hull_meV_per_atom": 73, "magnetic_order": "antiferromagnetic"}, "notes_on_the_results": {"notes": ["The forces are those of the antiferromagnetic state that was calculated, at 0 K. Its spins then have less symmetry than the crystal, so the fit averages the force constants over their domains, and misses the harmonic forces by 0.4%. Heat that the spins carry is left out, and so is their scattering of phonons. That scattering would lower the lattice's part, above all where the spins are disordered. In our test at 300 K, MnF₂, MnO and MnTe, and NiO and Fe₂O₃ with a U, came out at 0.7 to 1.4 times their measured conductivities, but Cr₂O₃ at 3.4 times.", "The conductivity would be 6% higher without four-phonon scattering, and 5% lower in the relaxation-time approximation.", "Our own correction for the longest sound waves, which phono3py's mesh samples poorly, gives 7% of the conductivity.", "The grains' walls are taken to scatter every phonon. The conductivity in grains includes 0.38 W/(m K) of tunnelling, which was calculated again with the walls' scattering added to the modes' widths. The values by axis within one grain include tunnelling.", "By the fitted force constants, the lowest optical mode at Γ is 55 cm⁻¹, moving the atoms mostly along c, with 44% of its kinetic energy on Ga, 36% on Fe and 20% on O (20% on O1); and the lowest mode of the waves that double the cell, at the zone-boundary point q = (1, 0, 0) ≡ (0, 1, 0), is 29 cm⁻¹, moving the atoms mostly along c, with 36% of its kinetic energy on Ga, 30% on Fe and 26% on O (17% on O1). Under 40 cm⁻¹ the fit can be off by tens of cm⁻¹, and can hide a weak instability. A mode can be low because its atoms are heavy, so these shares needn't show which atom is held most loosely.", "A separate calculation of its harmonic spectrum, by frozen waves, found no imaginary mode at its own wavevectors."]}, "run_times": {"this_property": ["Drawing of randomly displaced supercells: 3 s on 4 vCPUs (AMD EPYC).", "r²SCAN+U single point, 54 runs (spin-polarised): from 11 s (84 atoms, 2 k-points) to 1.8 min (140 atoms, 2×2×2 k-mesh) on 16 vCPUs (AMD EPYC), summing to 30 min.", "PBEsol+U single point (28 atoms, 24 k-points, spin-polarised): 17 s on 4 vCPUs (AMD EPYC).", "PBEsol+U single point (28 atoms, 96 k-points, spin-polarised): 16 s on 16 vCPUs (AMD EPYC).", "PBEsol+U relaxation (28 atoms, 24 k-points, spin-polarised, 8 steps): 15 s on 16 vCPUs (AMD EPYC).", "PBEsol+U single point with band energies, 3 runs (28 atoms, 96 k-points, spin-polarised): from 22 s (bands at 18 k-points) to 41 s (bands at 73 k-points) on 16 vCPUs (AMD EPYC), summing to 1.7 min.", "PBEsol+U DFPT permittivity and Born charges with their ground state (28 atoms, 50 k-points, further k-points of its own for the field's response, spin-polarised): 65 s on 16 vCPUs (AMD EPYC).", "phono3py and FourPhonon, phonon Boltzmann transport with three-phonon scattering and randomly sampled four-phonon processes, after a fit of force constants to given forces (14 atoms, 630 three-phonon q-points): 6.9 min on 16 vCPUs (AMD EPYC).", "Together these used 11 vCPU-hours."]}}